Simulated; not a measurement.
{"formula": "FeRhIrPd", "space_group": "P4mm", "property": "Mössbauer parameters", "of": {"nucleus": "193Ir"}, "method": {"name": "r²SCAN", "program": "dft", "known_error": "These runs use the DFT code's usual PAW data, as the ground state did."}, "notes": ["The hyperfine field rests on the calculated magnetic order, leaves out its orbital and dipolar parts, which can be as large, and isn't given as a value. It has hardly been tested at this nucleus, and may be several times off.", "Spin–orbit coupling is left out, which can move the gradients at and beside Ir. In our tests it moved some heavy elements' by next to nothing, and Bi's in Bi₂Se₃ by over half.", "The gradients are those of the magnetic state, whose order, uneven filling of the orbitals or slight distortion can give a site a gradient or an asymmetry that the structure's symmetry forbids.", "The remaining notes are on the crystal's structure and ground state.", "r²SCAN puts the magnetic metals Cr, Fe and Co too low in energy beside many of their compounds, so one that has been made can seem unstable, most of all where that element is among its competing phases.", "r²SCAN can give a metal moments that are too large, or that the real one lacks, and can choose the wrong order."], "caution": "The crystal's structure or ground state is in some doubt; see the notes after the results.", "structure": {"cell": {"a": 2.73, "c": 7.434}, "sites": [["Fe", "1a", 0, 0, 0], ["Rh", "1a", 0, 0, 0.4847], ["Ir", "1b", 0.5, 0.5, 0.2321], ["Pd", "1b", 0.5, 0.5, 0.7544]], "relaxed_in": "r²SCAN", "starting_structure": "a calculated one from the Alexandria database"}, "values": {"sites": {"Ir": {"isomer_shift_mm_per_s": 0.65, "quadrupole_splitting_mm_per_s": 0.36, "Vzz_1e21_V_per_m2": 2.3, "asymmetry": 0, "Vzz_axis": "along c", "contact_hyperfine_field_T": null}}}, "ground_state": {"method": "r²SCAN", "program": "dft", "energy_above_hull_meV_per_atom": 90, "magnetic_order": "antiferromagnetic"}, "notes_on_the_results": {"notes": ["The parameters are for atoms at rest. Velocities are for the γ ray of 73 keV. The splitting has the sign of eQVzz, for the ground level's tabulated quadrupole moment Q of +751 mb (Stone, IAEA, INDC(NDS)-0833, 2021).", "At Ir the calculation gives a contact hyperfine field of zero.", "By Löwdin's projections in the DFT code, Ir's d orbitals hold 7.94 electrons, and dxy + dx²−y² − (dxz + dyz)/2 − dz² is −0.06, with z along the axis of Vzz. These counts move charge from anions to cations, so they compare only between sites with like neighbours, and to about 0.03 electron. A positive imbalance makes Vzz more positive, but uneven p orbitals, which aren't counted, often outweigh it.", "The isomer shift is against Ir metal, from the density at the nucleus by a straight line that is fitted to the measured shifts of 7 sites. So few sites make the known error itself unsure, and five of them are complex ions, which we calculated in salts of our own choice.", "The remaining notes are on the crystal's structure and ground state.", "Against the structure on which the magnetic orders were first compared, the lowest one's relaxation strains the crystal by up to 1.8% and shifts atoms by up to 0.05 Å."]}, "run_times": {"this_property": ["r²SCAN single point with electric field gradients (8 atoms, 3,584 k-points, spin-polarised): 2.3 min on 16 vCPUs (Intel Xeon).", "r²SCAN single point with electric field gradients on a coarser k-mesh as a check (8 atoms, 1,690 k-points, spin-polarised): 5.8 min on 4 vCPUs (Intel Xeon).", "r²SCAN single point (8 atoms, 810 k-points, spin-polarised): 44 s on 4 vCPUs (AMD EPYC).", "Together these used 63 vCPU-minutes."]}}